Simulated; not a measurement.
{"property": "adsorption energy", "adsorbate": "Hf(NEt2)4", "adsorbate_name": "tetrakis(diethylamido)hafnium", "adsorbate_formula": "C16H40HfN4", "surface": "W(110), with half a layer of O in threefold hollows (2×1)", "series": ["Adsorption of compounds of Hf on W(110), with half a layer of O in threefold hollows (2×1), changing the ligands", "Adsorption of Hf(NEt2)4 on metals with adsorbed O, changing the metal, with its usual cover of O"], "definition": "The energy of the slab with one adsorbate, less those of the relaxed clean slab and the free adsorbate, so that a negative one means binding. It has no zero-point, thermal or spin–orbit term.", "method": "Plane-wave PAW DFT, with a dipole correction and Gaussian smearing of 0.2 eV, extrapolated to none. r²SCAN+rVV10 relaxed the slabs at a cutoff of 570 eV with a shifted 2×2 mesh, and their energies are single points with a shifted 3×3 mesh. rev-vdW-DF2 and vdW-DF2 each relaxed the lowest structure and its references again, with no search of its own (so a looser form may be lower in it) and with the slab scaled to its own lattice, at 510 eV (570 for vdW-DF2). The free adsorbate is in a box, at Γ with 0.01 eV of smearing, relaxed from a conformer that the learned potential OrbMol chose. The DFT code's cutoffs are the middle of a smooth edge, and its single points have its search for lower electronic states. The slab's runs have no spin.", "slab": "The slab was cut from the bulk crystal, with 4 atomic layers. The lowest 2 are held at the bulk's places. Its pattern was then repeated in a wider cell. Its cell has 96 W and 12 O, and one adsorbate on one side, which is 0.59 per nm².", "search": "The learned potential PET-MAD with D3 and another learned potential proposed poses from 240 starts and 48 further moves. DFT took a few steps in 10 trials, and went on to relax 4. The search was for the whole molecule, and didn't look for its reactions, whose products may lie much lower. Starts were put in contact, so a barrier may lie between the gas and a structure here.", "known_errors": "This sort of face wasn't checked against measurements. On others r²SCAN+rVV10 mostly bound small adsorbates too strongly, with mean errors of 23% for atoms, radicals and CO on bare metals, 31% for other molecules there and 41% on bare conducting compounds. Against the RPA on its own structures, on Cu, Ru, Mo and TiN, r²SCAN+rVV10 bound molecules more strongly by 0.42 eV on average (44%, in 38 cases), and atoms and radicals by 0.45 eV (12%, in 17). rev-vdW-DF2 did so by 21% and 13%. In 70 random cases, two searches that were at least as thorough as this one differed by over 0.05 eV in five (by up to 1.2 eV, or about 50%), and in a sixth only one of them found a minimum with the molecule whole. So a lower structure is missed in a few per cent or more. In 25 cases, 1.3 to 2 times the area moved the energy by 0.02 eV on average (1%), and 0.19 at most. On ten metallic faces two more held layers moved CO's and O's energies by 0.06 eV on average (2%), and by 0.13 at most.", "adsorption_energy_eV": {"r²SCAN+rVV10": -1.87, "rev-vdW-DF2": -1.55, "vdW-DF2": -1.31}, "agreement": "The 3 functionals agree on the sign. They span 0.56 eV, or 30% of r²SCAN+rVV10's value.", "log10_of_the_desorption_rate_per_s": {"about": "Only an estimate, which takes the binding energy for the barrier. Its prefactor of 1e16 per second is assumed, and could be off by two or three powers of ten. Each 0.1 eV of error in the energy is about another, and r²SCAN+rVV10 mostly binds too strongly, so the true rate is probably higher, and may lie outside the range. A reaction may come first.", "150 °C": {"r²SCAN+rVV10": -6, "range_over_the_functionals": [-6, 0]}, "300 °C": {"r²SCAN+rVV10": 0, "range_over_the_functionals": [0, 4]}}, "in_r²SCAN+rVV10": {"geometry": {"about": "A bond here is a distance within 0.4 Å of the sum of two covalent radii, or 0.3 Å with H.", "binding": "Its Hf is bonded to 1 O of the surface.", "bonds_to_the_surface": {"adsorbate Hf (which had bonds to 4 N) to surface O (which had bonds to 3 W)": {"ang": [2.8], "bond_index_ICOBI": [0.13]}}, "height_of_its_lowest_C_over_the_outermost_O_ang": 2.02, "its_most_changed_bonds_free_and_adsorbed_ang": {"Hf–N": [[2.04, 2.103], [2.041, 2.095], [2.051, 2.038], [2.036, 2.039]], "C–H": [[1.1, 1.154], [1.103, 1.155], [1.104, 1.142], [1.1, 1.116]], "C–N": [[1.455, 1.428], [1.45, 1.423], [1.447, 1.428], [1.456, 1.445]]}, "largest_move_in_the_slab_but_for_H_ang": {"O": 0.09}, "shortest_distance_to_its_periodic_images_ang": 3.81}, "parts_of_the_energy_eV": {"straining_the_slab": 0.11, "straining_the_adsorbate": 0.86, "between_its_periodic_images_without_the_slab": -0.03, "joining_the_two_in_those_shapes": -2.81}, "rVV10's_term_within_the_whole_eV": -1.53, "bader_charges_e": {"net_on_the_adsorbate's_atoms": 0.32, "at_its_closest_bonds_before_and_after": {"adsorbate Hf (which had bonds to 4 N)": [2.4, 2.44], "surface O (which had bonds to 3 W)": [-1.14, -1.21]}}, "dipole_of_the_free_adsorbate_debye": 0.57, "work_function_clean_and_covered_eV": [5.13, 4.11], "d_band_centre_of_the_clean_site_from_the_fermi_level_eV": {"W": -0.18}, "other_relaxed_structures": [{"binding": "Its Hf is bonded to 1 O of the surface; 1 of its N is bonded to 1 W of the surface.", "closest_bonds": ["adsorbate Hf (which had bonds to 4 N) to surface O (which had bonds to 3 W), 2.28 Å", "adsorbate N (which had bonds to 2 C and 1 Hf) to surface W (which had 1 O among its neighbours), 2.24 Å"], "energy_from_the_same_zero_eV": -1.85}, {"binding": "1 of its H is bonded to 1 W of the surface.", "closest_bonds": ["adsorbate H (which had bonds to 1 C) to surface W (which had 1 O among its neighbours), 2.20 Å"], "energy_from_the_same_zero_eV": -1.83}, {"binding": "Its Hf is bonded to 1 O of the surface; 1 of its H is bonded to 1 W of the surface.", "closest_bonds": ["adsorbate Hf (which had bonds to 4 N) to surface O (which had bonds to 3 W), 2.47 Å", "adsorbate H (which had bonds to 1 C) to surface W (which had 1 O among its neighbours), 2.10 Å"], "energy_from_the_same_zero_eV": -1.79}], "structure": {"about": "In Å, from the slab's nearest atom, with z along the outward normal.", "cell_ang": [[13.78, 0.0, 0.0], [-3.989, 12.308, 0.0], [0.0, 0.0, 32.0]], "adsorbate": ["Hf 2.84 -1.12 4.01", "C -1.50 -0.85 3.92", "C -0.17 -0.77 3.18", "N 0.95 -0.24 3.88", "C 0.65 0.92 4.73", "C 0.18 2.17 4.00", "H -1.38 -1.42 4.85", "H -1.90 0.13 4.17", "H -2.23 -1.37 3.30", "H 0.08 -1.77 2.80", "H -0.40 -0.18 2.22", "H -0.09 0.64 5.49", "H 1.56 1.16 5.30", "H 0.96 2.57 3.35", "H -0.69 1.97 3.37", "H -0.09 2.94 4.72", "C 0.98 -4.81 4.20", "C 1.83 -3.92 3.31", "N 2.86 -3.16 3.98", "C 3.80 -3.98 4.74", "C 4.55 -5.01 3.92", "H 0.18 -5.26 3.61", "H 0.53 -4.23 5.01", "H 1.56 -5.63 4.64", "H 2.28 -4.55 2.50", "H 1.18 -3.23 2.76", "H 3.27 -4.50 5.55", "H 4.51 -3.31 5.23", "H 5.10 -4.55 3.10", "H 3.88 -5.76 3.49", "H 5.27 -5.54 4.55", "C 4.95 2.54 3.86", "C 4.16 1.40 3.23", "N 4.53 0.06 3.56", "C 5.90 -0.27 3.31", "C 6.30 -1.65 3.78", "H 4.91 2.47 4.95", "H 5.99 2.54 3.54", "H 4.52 3.49 3.55", "H 4.23 1.54 2.08", "H 3.09 1.54 3.42", "H 6.59 0.49 3.69", "H 6.06 -0.23 2.18", "H 5.67 -2.41 3.33", "H 7.33 -1.86 3.50", "H 6.22 -1.73 4.87", "C 5.09 0.08 7.12", "C 3.64 0.26 6.67", "N 3.08 -0.92 6.03", "C 2.48 -1.83 7.01", "C 1.07 -1.43 7.44", "H 5.19 -0.80 7.76", "H 5.43 0.95 7.68", "H 5.74 -0.06 6.26", "H 3.02 0.55 7.52", "H 3.60 1.11 5.98", "H 3.13 -1.90 7.89", "H 2.44 -2.84 6.58", "H 0.69 -2.11 8.20", "H 0.40 -1.46 6.58", "H 1.05 -0.42 7.85"], "nearest_atoms_of_the_slab": ["W 0.00 0.00 0.00", "W 5.08 2.05 -0.03", "W 6.88 0.00 -0.02", "O 1.07 1.35 1.16", "O 6.48 -4.84 1.15", "O 4.66 -2.80 1.16", "O 6.13 3.37 1.15", "O -0.41 -4.84 1.15", "O -2.22 -2.79 1.16", "O -0.77 3.36 1.15", "W 2.69 0.97 0.01", "O 7.95 1.33 1.16", "W 1.24 -5.18 0.01", "O 2.85 -0.78 1.23", "W 4.48 -1.09 0.01", "O 1.40 -6.90 1.16", "O -4.04 -0.75 1.16", "W 3.63 -4.10 -0.04", "O 4.30 5.41 1.16", "W -2.40 -1.08 0.00", "W 1.81 -2.05 -0.05", "W -0.58 -3.13 -0.01", "W 0.88 3.03 0.00", "W 6.32 -3.13 0.00", "W -1.81 2.07 -0.05", "W 3.27 4.13 -0.05", "W 5.45 -6.14 -0.05", "W 3.05 -7.23 0.00"]}}, "as_the_other_functionals_relaxed_it": {"rev-vdW-DF2": {"lattice_longer_by_percent": 0.3, "binding": "Its H is near enough to the surface's W for a long or partial bond.", "distance_from_its_H_to_W_ang": 2.42}, "vdW-DF2": {"lattice_longer_by_percent": 2.7, "binding": "No atom of it is within bonding distance of the surface, and it has no ordinary hydrogen bond.", "distance_from_its_H_to_W_ang": 2.74}}, "orbital_levels_from_the_vacuum_eV": {"about": "An empty level within 1.2 eV of the vacuum is left out.", "r²SCAN+rVV10": {"free_adsorbate": {"highest_filled": -4.54}}}, "runs_below": "They are those on the slab with its adsorbate, and any that ran out of memory. The references' had like inputs, and are left out with their warnings. The first steps were stopped after six on purpose, which the DFT code can call a failure.", "run_times": ["relaxations with a learned potential, and not DFT (169 atoms): 91 s on one shared H100.", "search for poses with the learned potential PET-MAD-S 1.6.0 and D3 (169 atoms): 3,620 s on 16 vCPUs (AMD EPYC).", "r²SCAN+rVV10 first steps from several poses in the DFT code, 3 runs (169 atoms): 885 to 2,473 s each on 16 vCPUs (AMD EPYC, Intel Xeon).", "r²SCAN+rVV10 relaxation, 4 runs (169 atoms): 559 to 2,276 s each on 16 vCPUs (AMD EPYC, Intel Xeon).", "r²SCAN+rVV10 single point, 4 runs (169 atoms): 346 to 852 s each on 32 vCPUs (AMD EPYC, Intel Xeon).", "rev-vdW-DF2 relaxation (169 atoms): 910 s on 16 vCPUs (AMD EPYC).", "rev-vdW-DF2 single point (169 atoms): 124 s on 32 vCPUs (AMD EPYC).", "vdW-DF2 relaxation (169 atoms): 1,113 s on 16 vCPUs (AMD EPYC).", "vdW-DF2 single point (169 atoms): 135 s on 32 vCPUs (AMD EPYC).", "run in the DFT code that needed more memory: 37 s on 8 vCPUs (AMD EPYC)."]}